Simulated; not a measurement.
{"formula": "Sr3Pd2Pt2Ga4", "space_group": "P-3m1", "property": "plasma frequency and Fermi velocity", "method": {"name": "r²SCAN", "program": "The DFT code and BoltzTraP2 26.3.1", "known_error": "In our tests on 28 metals, its plasma frequencies missed the measured ones by 13% in the median and were mostly too high, most of all in the magnets Fe and FeSn, at 1.7 and 2.6 times the measured."}, "notes": ["BoltzTraP2 interpolated the bands from 680 irreducible k-points. The sums over the Fermi surface are at 300 K, without spin–orbit coupling. The plasma frequency is Drude's, unscreened. All electrons are taken to have one mean free path λ, which isn't calculated. Correlations that make electrons heavier are left out."], "values": {"plasma_frequency_eV": 5.12, "rms_fermi_velocity_1e5_m_per_s": 6.75, "resistivity_times_mean_free_path_1e-16_ohm_m2": 14.0, "lowest_plasma_frequency_eV": 3.97, "highest_plasma_frequency_eV": 5.6, "resistivity_times_mean_free_path_along_best_axis_1e-16_ohm_m2": 11.7, "resistivity_times_mean_free_path_along_worst_axis_1e-16_ohm_m2": 22.8}, "structure": {"cell": {"a": 4.313, "c": 16.024}, "sites": [["Sr", "1a", 0, 0, 0], ["Sr", "2c", 0, 0, 0.2804], ["Pd", "2d", "1/3", "2/3", 0.4137], ["Pt", "2d", "1/3", "2/3", 0.8609], ["Ga", "2d", "1/3", "2/3", 0.1413], ["Ga", "2d", "1/3", "2/3", 0.5693]], "relaxed_in": "r²SCAN", "starting_structure": "a calculated one from the Alexandria database"}, "ground_state": {"method": "r²SCAN", "program": "dft", "energy_above_hull_meV_per_atom": 118, "magnetic_order": "none"}, "notes_on_the_results": {"notes": ["The plasma frequency is 5.60 eV in the ab plane and 3.97 along c, with a root mean square of 5.12. On their own k-mesh, these sums have 0.52 states per eV and atom at the Fermi level.", "The resistivity times λ is 11.7 × 10⁻¹⁶ Ω m² in the ab plane and 22.8 along c, with a harmonic mean of 14.0."]}, "run_times": {"this_property": ["r²SCAN single point with band energies (11 atoms, 225 k-points, bands at 42 k-points): 16 s on 4 vCPUs (AMD EPYC).", "r²SCAN single point with band energies, 6 runs (11 atoms, 225 k-points): from 9 s (bands at 100 k-points) to 34 s (bands at 320 k-points) on 16 vCPUs, summing to 2.4 min.", "BoltzTraP2, band interpolation and Boltzmann transport, 4 runs (11 atoms, 8 bands): from 9 s (42 irreducible k-points) to 14 s (680 irreducible k-points) on 4 vCPUs (AMD EPYC), summing to 45 s.", "Together these used 42 vCPU-minutes."]}}